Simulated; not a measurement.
{"formula": "Rb4Hf5O12", "space_group": "P-3m1", "property": "spin–orbit splittings at the band edges", "method": {"name": "r²SCAN with spin–orbit coupling", "program": "dft", "known_error": "In our tests on 11 semiconductors with no atom heavier than tellurium, r²SCAN's split-off energies were typically 5% under the measured ones (in Carrier and Wei, arXiv:cond-mat/0403409), while its gaps are usually too narrow, and its spin splittings have had only one test against measurement (Sakano et al., arXiv:1205.3005)."}, "notes": ["The bands, and so the gap, were made self-consistent with spin–orbit coupling, with no atom moved.", "The crystal has an inversion, which with time reversal keeps every level twofold, so no band's spins are split.", "The remaining notes are on the crystal's structure and ground state.", "The gap in r²SCAN is typically 20 to 30% too narrow, by our tests."], "values": {"r²SCAN_gap_without_the_coupling_eV": 4.23, "r²SCAN_gap_with_the_coupling_eV": 4.22, "valence_top_at": "Γ", "conduction_bottom_at": "Γ", "valence_spin_splitting_meV": 0, "valence_spin_splitting_coefficient_α_eV_Å": 0, "conduction_spin_splitting_meV": 0, "conduction_spin_splitting_coefficient_α_eV_Å": 0}, "structure": {"cell": {"a": 5.85, "c": 10.396}, "sites": [["Rb", "2c", 0, 0, 0.3324], ["Rb", "2d", "1/3", "2/3", 0.1207], ["Hf", "1a", 0, 0, 0], ["Hf", "2d", "1/3", "2/3", 0.4772], ["Hf", "2d", "1/3", "2/3", 0.7853], ["O", "6i", 0.1655, 0.8345, 0.8793], ["O", "6i", 0.49, 0.51, 0.6218]], "relaxed_in": "r²SCAN", "starting_structure": "a calculated one from the Open Quantum Materials Database"}, "ground_state": {"method": "r²SCAN", "program": "dft", "energy_above_hull_meV_per_atom": 0, "magnetic_order": "none"}, "notes_on_the_results": {"notes": ["Without the coupling, neither edge is a threefold level that lies clear of the other bands, so no split-off energy is given."]}, "run_times": {"this_property": ["r²SCAN+SOC single point with band energies (21 atoms, 36 k-points, with a search for the band edges over many further k-points): 22 s on 16 vCPUs (Intel Xeon)."]}}